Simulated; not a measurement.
{"formula": "Sm6WO12", "space_group": "R-3", "property": "refractive index and optical absorption", "method": {"name": "r²SCAN by independent particles, moved to HSE06's gap, without excitons, local fields, phonons or spin–orbit coupling", "program": "our DFT code", "known_error": "We have no test with 4f electrons held in the core, and in our tests on 54 other crystals with direct gaps over 1.2 eV, it missed the refractive index measured below the gap by 3% on average."}, "notes": ["If p, d or f levels of W form a band edge, spin–orbit coupling mixes them, which can brighten a weak or forbidden transition, though not one that parity forbids. The 4f electrons of Sm are held in the core, so every transition from or to them is missing, and the real crystal can absorb light below these onsets.", "The onsets share the error of HSE06's gap. In our tests on 35 oxides of early transition metals to which it gave over 4 eV, HSE06's gap was always wider than the measured one, mostly an edge of absorption, by 1.0 eV on average.", "Coordinates of k are in the reciprocal axes of the conventional cell.", "The remaining notes are on the crystal's structure and ground state.", "Sm is calculated as trivalent, with its 4f electrons held in the core, so their moment and levels are left out. Its PAW file is pslibrary's, regenerated with an added f projector that was set by agreement with VASP.", "Sm's empty 4f level may really lie below the conduction band, and narrow the gap.", "The gap in r²SCAN is usually too narrow, unless a real 4f level lies inside it.", "With spin–orbit coupling a gap in r²SCAN is usually too narrow, so it needn't be nearer the real one than the gap without.", "The ground state's values with spin–orbit coupling are our DFT code's without it, plus the changes that VASP finds in r²SCAN, since our DFT code can't add it with our PAW files that hold 4f electrons in the core."], "caution": "Some of these results are doubtful; see the notes after them.", "structure": {"cell": {"a": 9.99, "c": 9.569}, "sites": [["Sm", "18f", 0.0449, 0.2565, 0.6445], ["W", "3a", 0, 0, 0], ["O", "18f", 0.0354, 0.2249, 0.4021], ["O", "18f", 0.0393, 0.1798, 0.8904]], "relaxed_in": "r²SCAN", "starting_structure": "a calculated one from the Alexandria database"}, "values": {"refractive_index_at_long_wavelengths": 2.04, "electronic_permittivity": 4.16, "refractive_index_at_589_nm": 2.09, "refractive_index_at_589_nm_by_polarisation": {"across c": 2.1, "along c": 2.06}, "birefringence_at_long_wavelengths": 0.04, "birefringence_at_589_nm": 0.043, "abbe_number": 30, "onset_of_direct_absorption_at_1_per_μm_eV": 4.46, "onset_above_band_gap_eV": 0.06, "onset_of_direct_absorption_at_10_per_μm_eV": 4.98, "direct_absorption_at_589_nm_per_μm": 0, "efficiency_of_an_ideal_solar_cell_0.5_μm_thick_by_direct_absorption_percent": 0.0}, "ground_state": {"method": "r²SCAN", "program": "our DFT code", "energy_above_hull_meV_per_atom": 0, "magnetic_order_without_4f_moments": "none"}, "notes_on_the_results": {"notes": ["Every transition is moved up by 1.05 eV, which makes the least direct gap 4.46 eV, as in HSE06. The band gap in HSE06 is 4.40 eV, and without phonons nothing is absorbed between the two.", "The transition across r²SCAN's least direct gap, at a point near k = (0.53, 0.29, 0.04), is weak: its Kane energy 2|p|²/m is 0.02 eV, as a mean over polarisations. The first transition at that point whose mean Kane energy is 1 eV or more lies 1.34 eV higher.", "Up to 11 eV, the mean ε₂, smoothed by 0.1 eV, has peaks of 3.9 at 5.5 eV, 3.8 at 7.6 eV and 5.8 at 9.6 eV.", "Spin–orbit coupling, which is left out, narrows the least direct gap by an estimated 0.13 eV, and may move the onsets by as much.", "The remaining notes are on the crystal's structure and ground state.", "The ground state's band edges weren't searched for again with spin–orbit coupling, so its gap with that may be too wide."]}, "run_times": {"this_property": ["Our DFT code, HSE06 single point with band energies (19 atoms, 3×3×3 k-mesh, bands at 6 k-points): 3.3 min on 16 vCPUs (Intel Xeon).", "Our DFT code, r²SCAN single point with independent-particle optics (19 atoms, 81 k-points, 170 bands, k·p interpolation between the k-points): 97 s on 4 vCPUs (Intel Xeon).", "Our DFT code, r²SCAN single point with independent-particle optics (19 atoms, 81 k-points, 1 k-point for the optics, 66 empty bands): 34 s on 4 vCPUs (Intel Xeon).", "Together these used 62 vCPU-minutes."]}}